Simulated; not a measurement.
{"formula": "SrGaPaO5", "space_group": "C2/c", "property": "effective masses", "method": {"name": "r²SCAN without spin–orbit coupling or phonons, as the bare bands' conductivity masses, averaged over each edge's carriers at 300 K", "program": "The DFT code and BoltzTraP2 26.3.1"}, "notes": ["A carrier's mass is the harmonic mean over directions.", "The distance to the next band is the least at one k-point, among the states within 0.1 eV of the edge.", "A density-of-states mass gives the effective density of states at 300 K, and can lie under the conductivity mass where a band isn't parabolic.", "Values are capped at 50 mₑ. A heavier mass is only rough, and the interpolation's noise can make it far too light.", "In reality an actinide's 5f bands are much changed by spin–orbit coupling and by correlation, which are left out, so the figures for any edge that is made of them are only a rough guide.", "Coordinates of k are in the reciprocal axes of the conventional cell.", "The remaining notes are on the crystal's structure and ground state.", "Few compounds of Pa have been made, so a missing competing phase is likelier than usual.", "Where empty 5f levels set the gap, that in r²SCAN can be far narrower than a hybrid functional's, and we haven't tested it against measurement.", "With spin–orbit coupling a gap in r²SCAN is usually too narrow, so it needn't be nearer the real one than the gap without."], "caution": "Some of these results are doubtful; see the notes after them.", "values": {"electron_mass_mₑ": 47, "electron_masses_by_direction_mₑ": {"along c": 18, "normal to the bc plane": "over 50", "along b": "over 50"}, "electron_density_of_states_mass_mₑ": 26, "effective_density_of_conduction_states_at_300_K_per_cm3": 3.3e+21, "conduction_bottom_at": "zone-boundary point k = (0.5, 0.5, 0)", "distance_to_the_next_conduction_band_eV": 0.0, "hole_mass_mₑ": 2.0, "hole_masses_by_direction_mₑ": {"at 3° from a": 1.2, "at 3° from the normal to the ab plane": 2.7, "along b": 3.6}, "hole_density_of_states_mass_mₑ": 3.9, "effective_density_of_valence_states_at_300_K_per_cm3": 1.9e+20, "valence_top_at": "zone-boundary point k = (0, 1, 0)", "distance_to_the_next_valence_band_eV": 0.09}, "structure": {"cell": {"a": 7.122, "b": 9.669, "c": 7.896, "beta": 112.83}, "sites": [["Sr", "4e", 0, 0.3381, 0.25], ["Ga", "4e", 0, 0.6826, 0.25], ["Pa", "4a", 0, 0, 0], ["O", "4e", 0, 0.0855, 0.25], ["O", "8f", 0.1086, 0.2056, 0.6203], ["O", "8f", 0.1828, 0.4401, 0.9115]], "relaxed_in": "r²SCAN", "starting_structure": "a calculated one from the Alexandria database"}, "ground_state": {"method": "r²SCAN", "program": "dft", "energy_above_hull_meV_per_atom": 70, "magnetic_order": "none"}, "notes_on_the_results": {"notes": ["Electrons, whose edge lies at the zone-boundary point k = (0.5, 0.5, 0): 18.1 mₑ along c, 160 normal to the bc plane and 390 along b, with a harmonic mean of 46.8. Their density-of-states mass, with all bands and valleys, is 26.0 mₑ. At the edge's own wavevector, the next band lies 0.10 eV higher. Among the states within 0.1 eV of the edge, that vertical distance falls to zero."], "on_the_method": {"known_error": "We have no test on bands as narrow as its electrons', whose masses depend strongly on the functional, and whose real carriers often hop as small polarons."}}, "run_times": {"this_property": ["r²SCAN single point with band energies, 5 runs (16 atoms, 45 k-points): from 11 s (bands at 72 k-points) to 39 s (bands at 291 k-points) on 16 vCPUs (Intel Xeon), summing to 2.0 min.", "BoltzTraP2, band interpolation and Boltzmann transport (16 atoms, 9 bands, 589 irreducible k-points): 7 s on 4 vCPUs (AMD EPYC).", "Together these used 33 vCPU-minutes."]}}